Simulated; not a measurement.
{"formula": "Na3Co3MnO8", "space_group": "R-3m", "property": "refractive index and optical absorption", "method": {"name": "r²SCAN+U by independent particles, moved to HSE06's gap, without excitons, local fields, phonons or spin–orbit coupling", "program": "dft"}, "notes": ["In a magnet one shift for all transitions is crude, and those within an ion's own shell, which colour many such crystals, are missing.", "The onsets share the error of HSE06's gap. In our tests on 44 magnetic insulators of 3d metals, HSE06 missed the measured gap, mostly an edge of absorption, by 0.7 eV on average, and was usually too wide.", "The remaining notes are on the crystal's structure and ground state.", "In our tests on oxides, the gap in r²SCAN with a U missed measured ones by 0.5 eV on average, and was about as often too wide as too narrow.", "r²SCAN+U can choose the wrong magnetic order, or give one to a crystal that really has none."], "caution": "Some of these results are doubtful; see the notes after them.", "structure": {"cell": {"a": 5.694, "c": 16.01}, "sites": [["Na", "9d", 0.5, 0, 0.5], ["Co", "9e", 0.5, 0, 0], ["Mn", "3a", 0, 0, 0], ["O", "6c", 0, 0, 0.2707], ["O", "18h", 0.1648, 0.8352, 0.0623]], "relaxed_in": "r²SCAN+U (U = 2.3 eV on Co and 1.7 eV on Mn)", "starting_structure": "a calculated one, made by putting other elements into a structure from the Materials Project or the Crystallography Open Database and relaxing it with the learned potential PET-OMat"}, "values": {"refractive_index_at_long_wavelengths": 2.16, "electronic_permittivity": 4.68, "refractive_index_at_589_nm": 2.26, "refractive_index_at_589_nm_by_polarisation": {"across c": 2.36, "along c": 2.04}, "birefringence_at_long_wavelengths": 0.277, "birefringence_at_589_nm": 0.32, "abbe_number": 17, "onset_of_direct_absorption_at_1_per_μm_eV": 3.75, "onset_above_band_gap_eV": 0.04, "onset_of_direct_absorption_at_10_per_μm_eV": 4.13, "direct_absorption_at_589_nm_per_μm": 0, "efficiency_of_an_ideal_solar_cell_0.5_μm_thick_by_direct_absorption_percent": 0.4}, "ground_state": {"method": "r²SCAN+U", "program": "dft", "energy_above_hull_meV_per_atom": 8, "magnetic_order": "antiferromagnetic"}, "notes_on_the_results": {"notes": ["The shift to HSE06's gap, of 1.21 eV, is probably set by d or f levels. It would then be false for the other transitions, and this spectrum far from the real one.", "Every transition is moved up by 1.21 eV, which makes the least direct gap 3.71 eV, as in HSE06. That is also its band gap.", "The transition across r²SCAN+U's least direct gap is weak: its Kane energy 2|p|²/m is 0.25 eV, as a mean over polarisations (0.15 across c and 0.44 along c). The first transition at that point whose mean Kane energy is 1 eV or more lies 1.02 eV higher.", "Some polarisation reaches 1 per μm at 3.71 eV, and at 3.90 eV all of them do, a spread of 0.18 eV. By axis, it is first reached at 3.78 eV across c and 3.72 eV along c.", "Up to 11 eV, the mean ε₂, smoothed by 0.1 eV, has peaks of 7.7 at 5.3 eV and 6.2 at 6.2 eV.", "The order of its spins splits polarisations that the given structure makes alike, so the spread of the onsets is unsure, and the birefringence may owe something to that order.", "If this gap lies between the filled and the empty d levels of Co, HSE06 may overstate it, since in pyrite it sets such levels over 1 eV farther apart than GW does (Zhang and Jiang, 2021, Front. Chem. 9, 747972). The onsets would then be too high, and the index too low."], "on_the_method": {"known_error": "In our test on pyrite, in which so large a shift was set by d levels, this method put the edge of absorption over 1 eV too high."}}, "run_times": {"this_property": ["HSE06 single point with band energies (30 atoms, 24 k-points, bands at 5 k-points, spin-polarised): 86 s on 16 vCPUs (AMD EPYC).", "r²SCAN+U single point with independent-particle optics (30 atoms, 160 k-points, 254 bands, k·p interpolation between the k-points, spin-polarised): 6.0 min on 16 vCPUs (Intel Xeon).", "r²SCAN+U single point with independent-particle optics (30 atoms, 160 k-points, 1 k-point for the optics, 83 empty bands, spin-polarised): 20 min on 32 vCPUs (Intel Xeon).", "Together these used 13 vCPU-hours."]}}